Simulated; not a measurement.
{"material": "amorphous SiO₂/largely crystalline HfO₂ with an oxide layer of 75% Zr and 25% Pb", "family": "dipole layers between amorphous silica and largely crystalline hafnia", "design": {"dopant": "Zr", "codopant": "Pb", "share": 25}, "added_cations_1e14_per_cm2": {"Pb": 1.81, "Zr": 5.44}, "method": "Learned potentials made this structure. NEP89 quenched the two films, and PET-MAD relaxed them, and then, with every mass set to 25 u, melted the middle of the stack at 5000 K, held it at 3200 K for 4.5 ps, cooled it to 1400 K in 9 ps and then to 100 K, and relaxed it. r²SCAN at 500 eV (PAW, Γ point, dipole correction) then relaxed it for up to 12 steps, towards 0.12 eV/Å. Atoms tagged 0 stayed where the potentials put them, and those tagged 2 moved as one body. The undoped stacks' and crystalline oxides' values were calculated beforehand in the DFT code, with the same PAW files. A threshold shift is the vacuum step of a blank, which is the same stack with a layer of HfO₂, less this stack's.", "check_against_measurements": "This method missed its check: for six elements, differences between mean shifts were 0.32 V off, where 0.25 was allowed and predicting no change gives 0.44. That supports a large change's direction, and not its size. The other quantities are unchecked. No measured shift was compared for Pb. No measured shift was compared for Zr.", "limits": "There is no silicon channel, gate metal or fixed charge, and the layer was put at the interface by hand. The potentials have no explicit long-range electrostatics. PET-MAD's energies favour large dipoles more than r²SCAN's do, so it probably exaggerates differences between layers. The slab's free faces can set its gap. The melt's height is fixed by an assumed volume for each oxide, which the added thickness mostly repeats.", "note": "This is one small glass. Its step scatters from glass to glass by 0.6 to 1.2 V, depending on the layer, so only the mean of many is a prediction. A state's shares are as the DFT code divides it among the atoms, and another division would give other shares.", "zero_of_the_shifts": "The blank only adds HfO₂ to HfO₂, which should shift nothing, yet its vacuum step lies 0.26 ± 0.05 V from that of the stack with no layer, for an unknown cause. So the zero of these shifts is unsure by about that much, and those from the blank were mostly more negative than the measured ones. This layer's mean shift is negative from the blank and positive from the stack with no layer, so the calculation doesn't show which way it moves a threshold.", "threshold_shift_of_all_cells_V": {"mean": -0.246, "standard_error": 0.059, "cells": 128, "mean_from_the_stack_with_no_layer": 0.019}, "r2SCAN": {"vacuum_step_hafnia_less_silica_eV": -0.879, "slab_gap_eV": 3.875, "highest_filled_state_shares": {"O": 0.95, "Si": 0.0, "Hf": 0.05, "Zr": 0.0, "Pb": 0.0}, "lowest_empty_state_shares": {"O": 0.39, "Si": 0.02, "Hf": 0.03, "Zr": 0.27, "Pb": 0.28}, "threshold_shift_V": -1.124, "largest_force_left_eV_per_angstrom": 0.088, "dopants": {"Pb": {"effective_coordination_number": 5.08, "oxygen_bond_angstrom": 2.533, "share_of_its_oxygens_on_Si": 0.69, "share_of_its_oxygens_on_Hf": 0.31}, "Zr": {"effective_coordination_number": 5.44, "oxygen_bond_angstrom": 2.085, "share_of_its_oxygens_on_Si": 0.48, "share_of_its_oxygens_on_Hf": 0.65}}, "Si_O_Si_bridges": 40, "oxygens_on_one_Si": 16, "O_O_bonds": 0}, "structure_from_the_learned_potentials": {"cell_angstrom": [10.5, 10.5, 30.0], "elements": "O O Si O Si Si Si O O O O Si O O O O O O O Si O Si O Si O Si Si O O Si O Si O O O O O Si O O Si O Si Si O O Si O O O O Si Si O O O Si O Si O O O O O O O O Si O Si Si O Hf O O Hf O Hf O O Hf O Hf O O O O O Hf Hf O O Hf O O O O Hf O O Hf O O O O O O O Hf Hf O O O O Hf O Hf O Hf Hf O O Hf Hf Hf O O Hf O O Hf O Hf O O O O Hf O Hf O O O O O O O O O Zr Zr O Zr O O Zr O O Pb Zr O O Pb O O Zr", "tags": "0111000110110110100101010110110110111100010001011111101100011000100111012211111112222121122112112121121111221221212222211222112122222111221121211111111111111111111111", "positions_angstrom": [[1.367, 3.552, 9.226], [1.429, 4.844, 11.514], [7.693, 5.267, 10.577], [10.308, 3.82, 14.718], [2.68, 0.043, 7.431], [1.785, 3.06, 7.73], [7.221, 2.867, 6.115], [5.048, 7.045, 12.986], [8.962, 8.749, 11.043], [1.906, 1.447, 7.663], [4.541, 9.627, 13.196], [4.97, 8.474, 12.122], [5.672, 4.278, 8.818], [6.42, 9.603, 15.077], [4.688, 5.544, 17.22], [3.459, 10.0, 8.777], [0.781, 1.524, 13.691], [0.466, 3.497, 6.804], [2.461, 7.602, 8.756], [0.167, 0.01, 13.558], [6.526, 1.433, 5.713], [3.827, 6.385, 13.962], [8.234, 2.994, 7.467], [7.669, 9.677, 10.741], [9.153, 5.465, 6.737], [5.037, 6.947, 16.524], [0.578, 2.414, 15.06], [6.089, 9.77, 6.947], [6.594, 7.116, 16.081], [5.407, 1.663, 16.399], [8.081, 5.749, 9.055], [0.082, 8.834, 11.016], [9.019, 0.032, 13.565], [5.876, 3.805, 6.328], [0.599, 9.697, 14.872], [0.752, 7.387, 11.258], [6.056, 5.279, 10.96], [2.398, 4.309, 10.305], [10.291, 7.312, 8.05], [7.688, 7.738, 7.525], [4.943, 3.433, 7.638], [6.666, 4.061, 19.165], [8.811, 6.591, 7.858], [9.366, 3.856, 6.585], [3.839, 0.305, 6.283], [3.895, 8.411, 10.928], [5.399, 0.698, 6.68], [3.448, 5.547, 9.865], [8.284, 6.146, 11.826], [9.878, 1.698, 15.954], [2.516, 6.756, 13.106], [1.182, 6.275, 12.339], [8.026, 1.115, 12.833], [5.242, 8.067, 8.737], [8.438, 3.884, 10.975], [3.782, 3.431, 10.717], [3.756, 8.474, 9.309], [8.5, 3.417, 5.195], [6.584, 8.789, 8.115], [8.022, 0.677, 11.259], [10.486, 6.004, 13.359], [1.533, 9.385, 7.134], [3.312, 3.668, 7.428], [7.314, 9.8, 9.164], [4.49, 2.82, 16.959], [0.505, 9.265, 9.527], [5.182, 1.82, 7.87], [5.539, 0.041, 14.108], [6.474, 0.938, 13.192], [4.812, 4.648, 10.153], [1.046, 8.33, 8.313], [0.621, 9.866, 12.143], [8.428, 9.678, 23.271], [4.93, 0.614, 24.798], [9.456, 8.014, 16.33], [8.413, 3.362, 15.603], [1.367, 9.392, 21.114], [4.95, 5.436, 19.396], [6.726, 9.266, 19.129], [4.965, 6.87, 20.891], [10.193, 2.737, 20.685], [10.176, 5.546, 22.989], [1.424, 4.427, 23.274], [3.178, 0.29, 22.986], [3.176, 5.537, 22.98], [3.171, 9.367, 19.235], [10.178, 0.295, 22.978], [4.662, 1.061, 15.024], [1.455, 5.368, 19.371], [6.678, 7.013, 24.371], [1.426, 0.612, 24.799], [1.946, 2.726, 15.813], [4.897, 0.202, 19.522], [1.423, 3.054, 24.749], [8.379, 4.17, 21.119], [8.496, 6.826, 20.763], [4.923, 3.056, 24.753], [8.346, 5.248, 19.381], [3.176, 3.012, 22.792], [10.129, 9.304, 19.048], [6.667, 2.74, 20.703], [8.425, 5.866, 24.805], [5.321, 0.297, 17.333], [8.434, 9.39, 21.115], [1.296, 6.88, 20.761], [1.509, 4.194, 21.092], [10.176, 8.269, 22.792], [6.677, 8.267, 22.788], [6.7, 7.931, 20.664], [10.178, 7.016, 24.377], [4.927, 5.864, 24.794], [6.693, 6.558, 19.053], [10.178, 3.019, 22.791], [8.702, 4.79, 17.054], [3.178, 7.011, 24.367], [3.177, 8.263, 22.784], [10.179, 1.762, 24.372], [6.679, 0.294, 22.981], [6.678, 1.76, 24.376], [1.456, 0.175, 19.482], [8.454, 1.661, 20.993], [8.428, 0.612, 24.799], [1.427, 9.677, 23.27], [3.178, 1.76, 24.377], [10.146, 8.035, 20.621], [4.874, 4.176, 21.056], [8.427, 8.308, 24.744], [3.167, 7.974, 20.655], [4.926, 8.305, 24.742], [8.429, 3.054, 24.746], [4.927, 4.422, 23.274], [6.678, 5.542, 22.982], [8.428, 4.429, 23.276], [4.978, 9.387, 21.112], [6.876, 2.219, 16.045], [10.183, 4.144, 19.258], [1.429, 8.306, 24.743], [4.928, 9.676, 23.27], [3.19, 1.317, 19.145], [8.431, 0.216, 19.517], [1.429, 5.865, 24.8], [8.262, 10.392, 17.381], [6.672, 3.015, 22.795], [10.112, 6.58, 18.713], [3.175, 6.542, 19.214], [1.434, 1.657, 20.933], [7.946, 4.914, 14.329], [3.086, 4.068, 18.927], [6.458, 8.889, 11.569], [9.188, 4.459, 12.788], [10.111, 10.004, 16.675], [4.896, 1.637, 20.974], [3.153, 4.18, 16.486], [3.964, 7.295, 15.313], [3.758, 4.903, 14.584], [10.126, 6.187, 16.781], [10.16, 1.306, 19.157], [4.851, 8.266, 17.438], [3.177, 9.695, 16.285], [3.171, 2.779, 20.617], [1.376, 10.407, 17.423], [8.48, 2.552, 13.389], [7.724, 7.245, 13.891], [1.483, 5.422, 17.103], [6.687, 1.282, 19.288], [6.75, 9.06, 17.017]]}, "structure_after_r2SCAN": {"cell_angstrom": [10.5, 10.5, 30.0], "elements": "O O Si O Si Si Si O O O O Si O O O O O O O Si O Si O Si O Si Si O O Si O Si O O O O O Si O O Si O Si Si O O Si O O O O Si Si O O O Si O Si O O O O O O O O Si O Si Si O Hf O O Hf O Hf O O Hf O Hf O O O O O Hf Hf O O Hf O O O O Hf O O Hf O O O O O O O Hf Hf O O O O Hf O Hf O Hf Hf O O Hf Hf Hf O O Hf O O Hf O Hf O O O O Hf O Hf O O O O O O O O O Zr Zr O Zr O O Zr O O Pb Zr O O Pb O O Zr", "tags": "0111000110110110100101010110110110111100010001011111101100011000100111012211111112222121122112112121121111221221212222211222112122222111221121211111111111111111111111", "positions_angstrom": [[1.367, 3.552, 9.226], [1.424, 4.864, 11.494], [7.689, 5.266, 10.576], [10.25, 3.862, 14.708], [2.68, 0.043, 7.431], [1.785, 3.06, 7.73], [7.221, 2.867, 6.115], [5.044, 7.06, 12.95], [8.95, 8.769, 11.041], [1.906, 1.447, 7.663], [4.492, 9.654, 13.14], [4.958, 8.488, 12.106], [5.672, 4.278, 8.818], [6.366, 9.656, 15.008], [4.665, 5.592, 17.148], [3.459, 10.0, 8.777], [0.71, 1.585, 13.648], [0.466, 3.497, 6.804], [2.461, 7.602, 8.756], [0.127, 0.059, 13.527], [6.526, 1.433, 5.713], [3.824, 6.396, 13.918], [8.234, 2.994, 7.467], [7.659, 9.697, 10.741], [9.153, 5.465, 6.737], [5.014, 6.99, 16.452], [0.525, 2.454, 15.034], [6.089, 9.77, 6.947], [6.57, 7.176, 16.015], [5.336, 1.699, 16.315], [8.081, 5.749, 9.055], [0.068, 8.853, 11.014], [8.974, 0.062, 13.547], [5.876, 3.805, 6.328], [0.58, 9.754, 14.834], [0.727, 7.404, 11.252], [6.055, 5.256, 10.963], [2.399, 4.311, 10.305], [10.291, 7.312, 8.05], [7.688, 7.738, 7.525], [4.943, 3.433, 7.638], [6.616, 4.161, 19.066], [8.811, 6.591, 7.858], [9.366, 3.856, 6.585], [3.839, 0.305, 6.283], [3.88, 8.409, 10.916], [5.399, 0.698, 6.68], [3.451, 5.54, 9.851], [8.278, 6.164, 11.809], [9.824, 1.736, 15.918], [2.514, 6.771, 13.062], [1.171, 6.29, 12.323], [7.979, 1.146, 12.813], [5.242, 8.067, 8.737], [8.439, 3.888, 10.972], [3.774, 3.425, 10.716], [3.756, 8.474, 9.309], [8.5, 3.417, 5.195], [6.584, 8.789, 8.115], [8.005, 0.702, 11.241], [10.486, 6.026, 13.357], [1.533, 9.385, 7.134], [3.312, 3.668, 7.428], [7.314, 9.8, 9.164], [4.452, 2.855, 16.917], [0.505, 9.265, 9.527], [5.182, 1.82, 7.87], [5.474, 0.086, 14.043], [6.416, 0.983, 13.132], [4.81, 4.636, 10.157], [1.046, 8.33, 8.313], [0.595, 9.908, 12.12], [8.369, 9.771, 23.162], [4.871, 0.707, 24.69], [9.434, 8.034, 16.202], [8.347, 3.388, 15.579], [1.305, 9.489, 20.999], [4.91, 5.534, 19.306], [6.662, 9.367, 19.049], [4.918, 6.968, 20.789], [10.127, 2.826, 20.582], [10.117, 5.639, 22.881], [1.365, 4.52, 23.166], [3.119, 0.383, 22.878], [3.118, 5.631, 22.872], [3.111, 9.45, 19.108], [10.119, 0.388, 22.87], [4.582, 1.102, 14.948], [1.399, 5.462, 19.272], [6.619, 7.107, 24.263], [1.367, 0.705, 24.691], [1.897, 2.772, 15.772], [4.843, 0.299, 19.43], [1.365, 3.148, 24.641], [8.33, 4.259, 21.008], [8.456, 6.921, 20.656], [4.864, 3.149, 24.645], [8.3, 5.344, 19.278], [3.117, 3.105, 22.684], [10.063, 9.379, 18.908], [6.609, 2.837, 20.595], [8.366, 5.959, 24.697], [5.255, 0.332, 17.247], [8.385, 9.484, 21.007], [1.236, 6.978, 20.649], [1.464, 4.291, 20.982], [10.118, 8.362, 22.684], [6.618, 8.36, 22.68], [6.651, 8.022, 20.569], [10.119, 7.109, 24.269], [4.868, 5.958, 24.686], [6.65, 6.66, 18.958], [10.119, 3.112, 22.683], [8.633, 4.832, 17.0], [3.119, 7.104, 24.259], [3.118, 8.357, 22.676], [10.12, 1.856, 24.264], [6.62, 0.388, 22.873], [6.619, 1.854, 24.268], [1.406, 0.281, 19.387], [8.384, 1.751, 20.891], [8.37, 0.706, 24.69], [1.368, 9.771, 23.162], [3.119, 1.854, 24.269], [10.092, 8.13, 20.514], [4.808, 4.269, 20.947], [8.368, 8.401, 24.636], [3.114, 8.068, 20.548], [4.868, 8.399, 24.634], [8.37, 3.147, 24.638], [4.868, 4.516, 23.166], [6.619, 5.635, 22.874], [8.369, 4.523, 23.168], [4.911, 9.479, 21.005], [6.808, 2.236, 15.952], [10.14, 4.227, 19.155], [1.371, 8.399, 24.635], [4.87, 9.77, 23.162], [3.136, 1.412, 19.058], [8.361, 0.311, 19.421], [1.37, 5.958, 24.692], [8.204, 10.441, 17.286], [6.613, 3.109, 22.687], [10.065, 6.657, 18.59], [3.127, 6.624, 19.127], [1.373, 1.753, 20.834], [7.913, 4.958, 14.301], [3.019, 4.148, 18.799], [6.446, 8.912, 11.559], [9.164, 4.49, 12.789], [10.059, 10.025, 16.635], [4.845, 1.731, 20.877], [3.11, 4.215, 16.466], [3.94, 7.335, 15.249], [3.758, 4.923, 14.55], [10.084, 6.201, 16.666], [10.095, 1.391, 19.066], [4.817, 8.288, 17.388], [3.118, 9.716, 16.257], [3.113, 2.873, 20.517], [1.324, 10.522, 17.336], [8.432, 2.58, 13.375], [7.753, 7.321, 13.881], [1.445, 5.495, 17.005], [6.628, 1.388, 19.169], [6.689, 9.121, 16.949]]}, "run_times": ["melt and quench of 2 cells with the learned potential PET-MAD, 64 runs (166 atoms): 2,293 to 5,320 s each on 4 vCPUs (AMD EPYC, Intel Xeon).", "r²SCAN relaxation, 128 runs (166 atoms): 128 to 1,080 s each on 16 vCPUs (AMD EPYC, Intel Xeon).", "HSE06 single point, 4 runs (166 atoms): 468 to 737 s each on 16 vCPUs (AMD EPYC, Intel Xeon)."]}